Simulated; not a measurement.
{"step": "PH3* → PH2* + H*", "face": "Mo(110)", "about": "Part of a network of reactions for the thermal atomic layer deposition of Mo on itself. The slab was cut from the crystal at rev-vdW-DF2's lattice (a = 3.149 Å), and is 6.7 Å thick, with its lowest 50% of atoms held. In rev-vdW-DF2's tests of this slab with Cl, CO and an adatom, a finer k-mesh than the energies' moved an energy of adsorption by up to 0.03 eV (1.5%), a wider cell (where the site was the same) by 0.02 eV (0.8%), and more held layers by 0.02 eV (0.9%), where the percentages are of those energies' mean size. ", "method": "Plane-wave PAW DFT in our DFT code. rev-vdW-DF2 made the structures and vibrations, from starts that learned potentials proposed, and r²SCAN+rVV10, optB88-vdW and RPBE are single points on those structures. optB88-vdW is close kin to rev-vdW-DF2, so their agreement shows little, and RPBE has no dispersion, so it binds large fragments too weakly. A star marks what is adsorbed. Each fragment is alone in its cell on a clean face, where a film that grows is crowded and rough. Energies are electronic, with no zero-point energy unless they say so. The slab is Mo64, with its lowest 32 atoms held, in a cell of 1.12 nm² by 22.5 Å, with a dipole correction. Its k-mesh is 2×2 shifted for structures and 3×3 for energies, which are extrapolated from a Gaussian smearing of 0.2 eV. Each energy had a search for lower electronic states. rev-vdW-DF2's also tested for a magnet, and the other methods have spin only where it found one. Wavenumbers are with the slab held still, so by the reduced mass the stretch of a bond to one of its atoms is too low, by up to about half where that atom is much the lighter. Reactants and products are each at their lowest found, and apart, from runs that aren't among those timed here. Free molecules and solids were relaxed in rev-vdW-DF2 too, in cells and meshes of their own, and each method has one cutoff for them and the slab. Atoms count as bonded within 1.22 times the sum of their covalent radii plus 0.1 Å, and hollows of different stacking aren't told apart.", "search": "The learned potential PET-MAD began 18 scans and 40 guesses with the bonds half made, and refined the lowest, which it also tried at 24 other places. Another learned potential climbed from 32 copies of the lowest tops. DFT tried 1 of the lowest paths, and a lower one may exist. Moves between sites and conformers are taken to be faster than the step. One calculator jumped between all these structures, which is the likely cause of any warning on its trajectory's energy.", "known_errors": ["Against 15 barriers of small molecules on Ru, Rh, Ir and NiAl, derived from measurements (three are those of functionals that match molecular beams, one of them RPBE), the mean absolute error was 0.41 eV (46% of the mean size) in rev-vdW-DF2, 0.50 (55%) in r²SCAN+rVV10, 0.35 (39%) in optB88-vdW and 0.16 (18%) in RPBE. On average rev-vdW-DF2 put the 7 from the gas 0.56 eV (77%) too low, the 5 splittings on the surface 0.29 eV (31%) too low and the 3 recombinations 0.28 eV (22%) too high. In rev-vdW-DF2, 29 differences between them of over 0.2 eV (0.87 on average) were 58% off, and 86% had the right sign. So rev-vdW-DF2 missed our pass mark (0.2 eV and 25%, with differences under 50% off and 85% right in sign). RPBE met it. Trends between faces are barely tested. No measured case had a halogen, a precursor or a large ligand, or was on Mo or a silicide.", "A random 162 steps were searched again on PET-MAD alone, about three times as hard and from another seed. In rev-vdW-DF2 its top was over 0.1 eV lower (about 14% of a typical barrier) in 24, and that much higher in 11. Only 10 of the lower ones were converged saddles that lead to the products, and those were at most 0.5 eV lower.", "As a test of the program alone, VASP made r²SCAN+rVV10 single points on the same structures for 1099 steps of smaller fragments without spin. Its barriers differed from our DFT code's by a mean 0.004 eV (0.6% of their mean size), and by at most 0.03."], "outcome": "On the lowest proposed path DFT found no saddle, and its start relaxed straight to the products. The top is no stationary point: DFT relaxed it with its reacting coordinates held where PET-MAD's path was highest, and with springs on any other bond within the adsorbate that was about to part.", "top_above_the_free_molecule_eV": {"rev-vdW-DF2": -1.69, "r²SCAN+rVV10": -1.91, "optB88-vdW": -1.6, "RPBE": -1.11, "range": "0.80 eV, 51% of their mean size (0.31 eV without RPBE)", "signs": "agree"}, "rates": {"about": "By transition-state theory, at kT/h over the highest in free energy of the top and the two sides, with no tunnelling, diffusion or count of equivalent paths. Where two fragments meet, a constant is per site, and is to be multiplied by both coverages. The adsorbate's atoms vibrate harmonically on a rigid slab, with imaginary modes and those under 50 cm⁻¹ raised to that, which understates the entropy of what is loosely bound.", "°C": [200, 300, 400], "backward": {"rev-vdW-DF2_zero_point_change_to_the_top_eV": 0.07, "rev-vdW-DF2_prefactor_over_the_top_at_300_°C_per_s": "2.0e+13", "log10_rate_constant_per_s": {"rev-vdW-DF2": [1.1, 3.3, 4.8], "r²SCAN+rVV10": [0.4, 2.7, 4.3], "optB88-vdW": [1.8, 3.9, 5.3], "RPBE": [2.3, 4.3, 5.7], "range": [1.9, 1.6, 1.4], "range_without_RPBE": [1.4, 1.2, 1.0]}}}, "in_rev-vdW-DF2": {"apart": {"H*": "H to 3 Mo", "PH2*": "P to 3 Mo; H to 1 Mo (×2)"}, "along_the_path": {"top": {"eV_against_the_top_on_the_structures_mesh": 0.0, "parting_P1–H3_Å": 1.66, "bonded": "P to 2 Mo; H to 1 Mo"}, "after": {"eV_against_the_top_on_the_structures_mesh": -2.18, "parting_P1–H3_Å": 3.79, "bonded": "P to 4 Mo; H to 3 Mo (×2)"}}, "at_the_top": {"bonds_to_the_slab_Å": {"P1–Mo(s)": [2.42, 2.52], "H3–Mo(s)": [1.86]}, "own_bonds_Å": {"P1–H2": 1.43, "P1–H3": 1.66, "P1–H4": 1.43}, "bader_charge_e": -0.34, "bader_charges_e": {"P1": 0.82, "H2": -0.45, "H3": -0.26, "H4": -0.45}, "work_function_eV": {"clean": 4.84, "with_it": 4.52}, "d_band_centre_of_the_bonded_atoms_when_clean_eV": -0.21, "largest_move_of_a_slab_atom_Å": 0.09, "wavenumbers_cm-1": "109i 65 210 290 487 536 642 859 1086 1475 2254 2273", "structure_Å": "P1 0.00 0.00 2.09; H2 -0.02 1.07 3.04; H3 -1.62 0.29 1.87; H4 -0.16 -1.07 3.02; Mo(s) -1.46 0.02 0.04; Mo(s) 1.35 -0.05 0.08"}}, "notes": ["PH3* has no energy, as it relaxed to PH* + 2 H*.", "Past the top further bonds part, to give PH* + 2 H*, so the path doesn't end at the equation's products, and any backward rate follows only from detailed balance.", "No barrier was sought between the gas and its adsorbed state."], "run_times": ["a search for a fragment's poses with the learned potential PET-MAD (68 atoms): 167 s on 16 vCPUs (AMD EPYC).", "a search for a step's saddles with the learned potential PET-MAD (68 atoms): 964 s on 16 vCPUs (AMD EPYC).", "rev-vdW-DF2 search for a saddle and its ends in our DFT code, with the learned potential PET-MAD choosing the steps (68 atoms): 1,104 s on 16 vCPUs (AMD EPYC).", "rev-vdW-DF2 relaxation of a slab in our DFT code (64 atoms): 29 s on 16 vCPUs (AMD EPYC).", "rev-vdW-DF2 single point on a slab in our DFT code, with a search for lower electronic states, 3 runs (64 to 68 atoms): 19 to 304 s each on 16 vCPUs (AMD EPYC).", "r²SCAN+rVV10 single point on a slab in our DFT code, with a search for lower electronic states, 2 runs (64 to 68 atoms): 123 to 201 s each on 16 vCPUs (AMD EPYC).", "optB88-vdW single point on a slab in our DFT code, with a search for lower electronic states, 2 runs (64 to 68 atoms): 37 to 47 s each on 16 vCPUs (AMD EPYC).", "RPBE single point on a slab in our DFT code, with a search for lower electronic states, 2 runs (64 to 68 atoms): 32 to 50 s each on 16 vCPUs (AMD EPYC).", "searches for saddles and their ends with a learned potential, and not DFT (68 atoms): 19 s on one shared H100.", "rev-vdW-DF2 force constants of an adsorbate by finite differences in our DFT code (68 atoms): 424 s on 16 vCPUs (AMD EPYC)."]}